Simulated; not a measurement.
{"formula": "CoInNbS3", "space_group": "P2_1/m", "property": "Bader charges", "method": {"name": "r²SCAN, with Bader's analysis of the density", "program": "our DFT code", "known_error": "In our tests on over 100 crystals, our DFT code's and VASP's mean charges of an element differed by 0.01 e in the median, and by about 0.3 e at most, in perchlorates, where our DFT code's match a calculation with all the electrons."}, "notes": ["Sites are numbered by element in the order of the structure's list, and are given only where an element's atoms differ by 0.05 e or more.", "A Bader charge is not an oxidation state: in a salt it's usually smaller, and in an alloy it also counts how the atoms share the space.", "Our own script averages the atoms' charges, and gives any maximum of the density on a bond between two like atoms of a non-metal or metalloid to those atoms.", "Electrons between the atoms, as in an electride, count as an atom's unless the density has a maximum there.", "The remaining notes are on the crystal's structure and ground state.", "r²SCAN can give a metal moments that are too large, or that the real one lacks, and can choose the wrong order.", "r²SCAN puts the magnetic metals Cr, Fe and Co too low in energy beside many of their compounds, so this crystal's energy above the hull may be too high."], "caution": "The crystal's structure or ground state is in some doubt; see the notes after the results.", "structure": {"cell": {"a": 7.883, "b": 3.474, "c": 9.966, "beta": 116.13}, "sites": [["Co", "2e", 0.0782, 0.25, 0.1078], ["In", "2e", 0.322, 0.25, 0.7902], ["Nb", "2e", 0.7139, 0.25, 0.6762], ["S", "2e", 0.07, 0.25, 0.3295], ["S", "2e", 0.5532, 0.25, 0.3839], ["S", "2e", 0.7664, 0.25, 0.9328]], "relaxed_in": "r²SCAN", "starting_structure": "a calculated one from the Alexandria database"}, "values": {"mean_charges_e": {"Co": 0.48, "In": 0.72, "Nb": 1.77, "S": -0.99}, "charges_of_unlike_sites_e": {"S1": -0.95, "S2": -1.09, "S3": -0.92}, "mean_basin_volumes_Å3": {"Co": 11.3, "In": 27.1, "Nb": 12.4, "S": 23.9}}, "ground_state": {"method": "r²SCAN", "program": "our DFT code", "energy_above_hull_meV_per_atom": 114, "magnetic_order": "antiferromagnetic", "kind_of_order_is_decided_in_this_method": false}, "notes_on_the_results": {"notes": ["The remaining notes are on the crystal's structure and ground state.", "The crystal's relaxation moved far from the starting structure.", "The magnetic order is undecided, since the lowest states are too close to rank with confidence.", "The ground state's bands, in r²SCAN, touch or overlap only slightly, and that functional can close a real gap."]}, "run_times": {"this_property": ["Our DFT code, r²SCAN single point with Bader charges (24 atoms, 192 k-points, spin-polarised): 2.2 min on 16 vCPUs (AMD EPYC)."]}}